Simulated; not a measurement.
{"formula": "Bi3AsTe6", "space_group": "R3m", "property": "large polarons", "method": {"name": "r²SCAN+rVV10, by Fröhlich's model and Feynman's solution of it, from the band masses, the Born charges and the vibrations at Γ, with the response to a field in r²SCAN", "program": "dft", "known_error": "In our tests on six simple semiconductors and halides, the electrons' coupling lay within 20% of the value that follows from measurements in five (listed by Devreese, arXiv:cond-mat/0004497) and was half of it in CuCl (whose measured phonon we took from memory), and holes, edges of d or f bands and compounds of Pb, Bi or Po weren't tested."}, "notes": ["Spin–orbit coupling is left out. Where an edge is made of the levels of Bi or As or Te, other than s levels, it can change that carrier's mass severalfold, and the other values change with the mass.", "Masses are in electron masses, at the polar phonons' energy from each band edge, and α is the Fröhlich coupling. The model leaves out short-range forces, which can trap a carrier whatever its α.", "The remaining notes are on the crystal's structure and ground state.", "Without spin–orbit coupling, the gap in r²SCAN+rVV10 of a compound of Pb, Bi or Po can be far wider than the real one, as it is in PbTe and Bi₂Te₃.", "With spin–orbit coupling a gap in r²SCAN+rVV10 is usually too narrow, so it needn't be nearer the real one than the gap without."], "caution": "Some of these results are doubtful; see the notes after them.", "values": {"electron_frohlich_coupling": null, "electron_polaron_binding_meV": null, "electron_polaron_mass_m_e": null, "hole_frohlich_coupling": null, "hole_polaron_binding_meV": null, "hole_polaron_mass_m_e": null, "mean_longitudinal_polar_phonon_meV": null}, "structure": {"cell": {"a": 4.304, "c": 62.139}, "sites": [["Bi", "3a", 0, 0, 0], ["Bi", "3a", 0, 0, 0.1056], ["Bi", "3a", 0, 0, 0.506], ["As", "3a", 0, 0, 0.6049], ["Te", "3a", 0, 0, 0.2009], ["Te", "3a", 0, 0, 0.2998], ["Te", "3a", 0, 0, 0.4107], ["Te", "3a", 0, 0, 0.6952], ["Te", "3a", 0, 0, 0.8058], ["Te", "3a", 0, 0, 0.9148]], "relaxed_in": "r²SCAN+rVV10", "starting_structure": "a calculated one, made by putting other elements into a structure from the Materials Project or the Crystallography Open Database and relaxing it with the learned potential PET-OMat"}, "ground_state": {"method": "r²SCAN+rVV10", "program": "dft", "energy_above_hull_meV_per_atom": 21, "magnetic_order": "none"}, "notes_on_the_results": {"notes": ["A polar vibration is so soft that the coupling depends on small errors in the forces. The lowest polar one lies at 12 cm⁻¹, and its kinetic energy is 45% Bi, 37% Te and 18% As. Adding (2.5 meV)² to the square of each vibration's energy changes the coupling by more than our limit of 8%.", "ε∞ is 29.51 and ε₀ is too large to be sure of, and 1/ε∞ − 1/ε₀, as a mean over directions, is 0.0287. The longitudinal polar modes that screen most lie between 8 and 18 meV. Of all this, only ε∞ counts as a value.", "Electrons, at Γ: the conductivity mass is 0.17, and α uses ⟨√m⟩² = 0.18. Summed over the polar modes, α is 0.43, and with a mean phonon of 12 meV the length √(ħ/2mω) is 42.6 Å. The polaron is bound by 5.1 meV, and its mass is 0.18. By direction and band, the masses run from about 0.13 to 0.40 or more, so one mass stands for them only roughly. None of these numbers for the electrons counts as a value, since they rest on that soft vibration.", "Holes, at Γ: the conductivity mass is 0.17, and α uses ⟨√m⟩² = 0.17. Summed over the polar modes, α is 0.42, and with a mean phonon of 12 meV the length √(ħ/2mω) is 42.9 Å. The polaron is bound by 5.1 meV, and its mass is 0.18. None of these numbers for the holes counts as a value, since they rest on that soft vibration.", "The lowest vibration at Γ, at 12 cm⁻¹, is too near zero to tell whether the crystal would distort.", "With so narrow a calculated gap, ε∞ and a light band's mass can be far off, and the polarons' values with them."]}, "run_times": {"this_property": ["r²SCAN+rVV10 finite-difference Γ-point phonons with their ground state, 2 runs (10 atoms): 1.9 min (169 k-points) and 4.8 min (484 k-points) on 16 vCPUs (AMD EPYC).", "r²SCAN DFPT permittivity and Born charges with their ground state (10 atoms, 169 k-points, further k-points of its own for the field's response): 2.0 min on 16 vCPUs (AMD EPYC).", "r²SCAN+rVV10 single point with band energies (10 atoms, 100 k-points, bands at 56 k-points): 13 s on 16 vCPUs (AMD EPYC).", "Together these used 2.4 vCPU-hours."]}}